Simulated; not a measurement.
{"formula": "KCm2NbO6", "space_group": "C2/m", "property": "electric field gradients and quadrupole couplings", "method": {"name": "r²SCAN", "program": "dft", "known_error": "In our tests on 74 crystals, none a known magnet or with a U, 83 quadrupole couplings lay typically 10% from the measured ones, but small ones can be far off, and in four salts with nearly degenerate d orbitals Fe's Mössbauer splittings were mostly 1.6 to 3 times too large."}, "notes": ["The gradients are for atoms at rest. Vzz is the tensor's principal value of largest size. A coupling is the size of eQVzz/h, for the isotope's tabulated quadrupole moment Q (Stone, IAEA, INDC(NDS)-0833, 2021). A site's number counts its element's sites in the structure's order.", "Spin–orbit coupling is left out, which can move the gradients at and beside Cm. In our tests it moved some heavy elements' by next to nothing, and Bi's in Bi₂Se₃ by over half.", "The gradients are those of the magnetic state, whose order, uneven filling of the orbitals or slight distortion can give a site a gradient or an asymmetry that the structure's symmetry forbids. Where it makes a site's atoms differ, the largest is given. An NQR line leaves out the hyperfine field of that order, which would split it.", "The remaining notes are on the crystal's structure and ground state.", "Nearly all the compounds of Cm from which the hull is built are copies of like elements' compounds, so a missing competing phase is likelier than usual.", "The gap in r²SCAN is typically 20 to 30% too narrow, by our tests.", "With spin–orbit coupling a gap in r²SCAN is usually too narrow, so it needn't be nearer the real one than the gap without.", "r²SCAN can choose the wrong magnetic order, or give one to a crystal that really has none."], "caution": "Some of these results are doubtful; see the notes after them.", "values": {"sites": {"K": {"Vzz_1e21_V_per_m2": 2.3, "asymmetry": 0.55, "isotope": "39K", "quadrupole_coupling_size_MHz": 3.36, "highest_NQR_line_MHz": 1.76}, "Cm1": {"Vzz_1e21_V_per_m2": null}, "Cm2": {"Vzz_1e21_V_per_m2": null}, "Nb": {"Vzz_1e21_V_per_m2": 8.85, "asymmetry": 0.04, "Vzz_axis": "towards a neighbouring O", "isotope": "93Nb", "quadrupole_coupling_size_MHz": 68.4, "highest_NQR_line_MHz": 11.4}, "O1": {"Vzz_1e21_V_per_m2": -0.81, "asymmetry": 0.49, "isotope": "17O", "quadrupole_coupling_size_MHz": 0.499, "highest_NQR_line_MHz": 0.144}, "O2": {"Vzz_1e21_V_per_m2": 1.42, "asymmetry": 0.88, "isotope": "17O", "quadrupole_coupling_size_MHz": 0.879, "highest_NQR_line_MHz": 0.237}, "O3": {"Vzz_1e21_V_per_m2": 2.03, "asymmetry": 0.53, "isotope": "17O", "quadrupole_coupling_size_MHz": 1.26, "highest_NQR_line_MHz": 0.36}, "O4": {"Vzz_1e21_V_per_m2": -2.23, "asymmetry": 0.9, "isotope": "17O", "quadrupole_coupling_size_MHz": 1.38, "highest_NQR_line_MHz": 0.372}}}, "structure": {"cell": {"a": 12.536, "b": 5.686, "c": 8.716, "beta": 105.95}, "sites": [["K", "4i", 0.1155, 0, 0.4784], ["Cm", "4i", 0.1292, 0, 0.9295], ["Cm", "4i", 0.4115, 0, 0.7969], ["Nb", "4i", 0.3411, 0, 0.2973], ["O", "4g", 0, 0.2509, 0], ["O", "4i", 0.3265, 0, 0.5009], ["O", "8j", 0.0479, 0.2667, 0.7091], ["O", "8j", 0.2348, 0.2343, 0.168]], "relaxed_in": "r²SCAN", "starting_structure": "a guess, made by putting other elements into another crystal's structure, with its cell estimated from like compounds, by learned potentials and a fit to DFT's volumes"}, "ground_state": {"method": "r²SCAN", "program": "dft", "energy_above_hull_meV_per_atom": 0, "magnetic_order": "antiferromagnetic"}, "notes_on_the_results": {"notes": ["In 10²¹ V/m², Vzz comes out as +7.15 (asymmetry 0.43) at Cm1 and +9.8 (asymmetry 0.78) at Cm2. That isn't given as a value, since the f shell may be partly filled, and this calculation can't be relied on for which of its orbitals are filled.", "By Löwdin's projections, Nb's d orbitals hold 3.16 electrons, and dxy + dx²−y² − (dxz + dyz)/2 − dz² is −0.12, with z along the axis of Vzz. These counts move charge from anions to cations, so they compare only between sites with like neighbours, and to about 0.03 electron. A positive imbalance makes Vzz more positive, but uneven p orbitals, which aren't counted, often outweigh it.", "Where the asymmetry is near 1, Vzz's sign and axis say little.", "The remaining notes are on the crystal's structure and ground state.", "The ground state's band edges weren't searched for again with spin–orbit coupling, so its gap with that may be too wide."]}, "run_times": {"this_property": ["r²SCAN single point with electric field gradients (40 atoms, 81 k-points, spin-polarised): 70 s on 16 vCPUs (Intel Xeon).", "r²SCAN single point (40 atoms, 81 k-points, spin-polarised): 1.7 min on 16 vCPUs (Intel Xeon).", "Together these used 46 vCPU-minutes."]}}